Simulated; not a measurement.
{"formula": "Tl2ThI2Br4", "space_group": "C2/m", "property": "spin–orbit splittings at the band edges", "method": {"name": "r²SCAN with spin–orbit coupling", "program": "dft", "known_error": "In our tests on 11 semiconductors with no atom heavier than tellurium, r²SCAN's split-off energies were typically 5% under the measured ones (in Carrier and Wei, arXiv:cond-mat/0403409), while its gaps are usually too narrow, and its spin splittings have had only one test against measurement (Sakano et al., arXiv:1205.3005)."}, "notes": ["The bands, and so the gap, were made self-consistent with spin–orbit coupling, with no atom moved.", "The crystal has an inversion, which with time reversal keeps every level twofold, so no band's spins are split.", "Coordinates of k are in the reciprocal axes of the conventional cell.", "The remaining notes are on the crystal's structure and ground state.", "Without spin–orbit coupling, the gap in r²SCAN+rVV10 of a halide of Tl or Pb is typically about 10% too narrow.", "With spin–orbit coupling a gap in r²SCAN+rVV10 is usually too narrow, so it needn't be nearer the real one than the gap without."], "structure": {"cell": {"a": 14.115, "b": 7.611, "c": 7.758, "beta": 124.8}, "sites": [["Tl", "4i", 0.2422, 0, 0.7925], ["Th", "2a", 0, 0, 0], ["I", "4i", 0.2583, 0, 0.358], ["Br", "8j", 0.0483, 0.2564, 0.796]], "relaxed_in": "r²SCAN+rVV10", "starting_structure": "a calculated one from the Alexandria database"}, "values": {"r²SCAN_gap_without_the_coupling_eV": 3.63, "r²SCAN_gap_with_the_coupling_eV": 3.37, "valence_top_at": "near k = (0.04, 0.04, −0.21)", "conduction_bottom_at": "near k = (0, 0.12, 0.5)", "valence_spin_splitting_meV": 0, "valence_spin_splitting_coefficient_α_eV_Å": 0, "conduction_spin_splitting_meV": 0, "conduction_spin_splitting_coefficient_α_eV_Å": 0}, "ground_state": {"method": "r²SCAN+rVV10", "program": "dft", "energy_above_hull_meV_per_atom": 46, "magnetic_order": "none"}, "notes_on_the_results": {"notes": ["Without the coupling, neither edge is a threefold level that lies clear of the other bands, so no split-off energy is given."]}, "run_times": {"this_property": ["r²SCAN single point, 2 runs (9 atoms): 9 s (3×3×3 k-mesh) and 10 s (120 k-points) on 4 vCPUs.", "r²SCAN single point with band energies (9 atoms, 3×3×3 k-mesh, bands at 82 k-points): 12 s on 16 vCPUs (Intel Xeon).", "r²SCAN single point with band energies, 2 runs (9 atoms, 3×3×3 k-mesh): 7 s (bands at 22 k-points) and 7 s (bands at 17 k-points) on 4 vCPUs (AMD EPYC).", "r²SCAN+SOC single point with band energies (9 atoms, 3×3×3 k-mesh, with a search for the band edges over many further k-points): 17 s on 16 vCPUs (Intel Xeon).", "Together these used 9.9 vCPU-minutes."]}}